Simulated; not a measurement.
{"formula": "NaBaGaSe3", "space_group": "Pnma", "property": "spin–orbit splittings at the band edges", "method": {"name": "r²SCAN with spin–orbit coupling", "program": "dft", "known_error": "In our tests on 11 semiconductors with no atom heavier than tellurium, r²SCAN's split-off energies were typically 5% under the measured ones (in Carrier and Wei, arXiv:cond-mat/0403409), while its gaps are usually too narrow, and its spin splittings have had only one test against measurement (Sakano et al., arXiv:1205.3005)."}, "notes": ["The bands, and so the gap, were made self-consistent with spin–orbit coupling, with no atom moved.", "The crystal has an inversion, which with time reversal keeps every level twofold, so no band's spins are split.", "The remaining notes are on the crystal's structure and ground state.", "The gap in r²SCAN+rVV10 is typically 20 to 30% too narrow, by our tests."], "values": {"r²SCAN_gap_without_the_coupling_eV": 2.31, "r²SCAN_gap_with_the_coupling_eV": 2.28, "valence_top_at": "Γ", "conduction_bottom_at": "Γ", "valence_spin_splitting_meV": 0, "valence_spin_splitting_coefficient_α_eV_Å": 0, "conduction_spin_splitting_meV": 0, "conduction_spin_splitting_coefficient_α_eV_Å": 0}, "structure": {"cell": {"a": 20.495, "b": 9.146, "c": 7.147}, "sites": [["Na", "4a", 0, 0, 0], ["Na", "4c", 0.0967, 0.25, 0.3417], ["Ba", "8d", 0.1702, 0.511, 0.728], ["Ga", "4c", 0.3092, 0.25, 0.7449], ["Ga", "4c", 0.4566, 0.25, 0.8936], ["Se", "4c", 0.0592, 0.25, 0.7583], ["Se", "4c", 0.2357, 0.25, 1], ["Se", "4c", 0.2452, 0.25, 0.4722], ["Se", "4c", 0.4528, 0.25, 0.228], ["Se", "8d", 0.1124, 0.5513, 0.2649]], "relaxed_in": "r²SCAN+rVV10", "starting_structure": "a measured one from the Crystallography Open Database"}, "ground_state": {"method": "r²SCAN+rVV10", "program": "dft", "energy_above_hull_meV_per_atom": 0, "magnetic_order": "none"}, "notes_on_the_results": {"notes": ["Without the coupling, neither edge is a threefold level that lies clear of the other bands, so no split-off energy is given."]}, "run_times": {"this_property": ["r²SCAN single point (48 atoms, 8 k-points): 51 s on 4 vCPUs (Intel Xeon).", "r²SCAN single point (48 atoms, 32 k-points): 65 s on 16 vCPUs (Intel Xeon).", "r²SCAN single point with band energies, 2 runs (48 atoms, 8 k-points): 19 s (bands at 9 k-points) and 1.9 min (bands at 39 k-points) on 16 vCPUs (Intel Xeon).", "r²SCAN+SOC single point with band energies (48 atoms, 8 k-points, with a search for the band edges over many further k-points): 99 s on 16 vCPUs (Intel Xeon).", "Together these used 82 vCPU-minutes."]}}